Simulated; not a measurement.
{"formula": "RbZn4P3", "space_group": "P4/mmm", "property": "lattice thermal conductivity", "of": {"temperature_K": 600}, "method": {"name": "the phonons' Boltzmann equation with three-phonon, four-phonon and isotope scattering, and wave-like tunnelling between branches, on forces from r²SCAN", "program": "The DFT code, phono3py 4.13 and FourPhonon 1.3, with our own scripts for the force constants", "known_error": "In our tests near 300 K, some in PBEsol, crystals that were too anharmonic for this method or had imaginary modes came out at 0.3 to 4 times the measured value."}, "notes": ["An element's sites are numbered in the order in which the structure lists them.", "Wavevectors q are in the reciprocal axes of the conventional cell."], "caution": "Some of these results are doubtful; see the notes after them.", "structure": {"cell": {"a": 4.033, "c": 10.14}, "sites": [["Rb", "1a", 0, 0, 0], ["Zn", "4i", 0, 0.5, 0.3444], ["P", "1b", 0, 0, 0.5], ["P", "2h", 0.5, 0.5, 0.2175]], "relaxed_in": "r²SCAN", "starting_structure": "a measured one from the Crystallography Open Database"}, "values": {"conductivity_W_per_m_K": null}, "ground_state": {"method": "r²SCAN", "program": "dft", "energy_above_hull_meV_per_atom": 0, "magnetic_order": "none"}, "notes_on_the_results": {"notes": ["The conductivity isn't settled, since in displacements as large as thermal motion's at 600 K the cubic forces are 35.6% of the harmonic ones, and we trust force constants of the lattice at rest only up to 30%. The fitted force constants give no imaginary phonon.", "Its phonons' widths are on average 11.4% of their frequencies, where we trust this perturbation theory only up to 8%. The solution itself came to 1.04 W/(m K), as a mean over directions. That and the figures below may be far off, and count as no values. In our tests, crystals that were too anharmonic mostly came out at 0.4 to 0.9 times their measured conductivities, but CuI at 4 times. The force constants were fitted to the forces in 90 randomly displaced supercells, with Born charges found by perturbation theory with r²SCAN.", "By direction, the solution came to 1.30 W/(m K) in the plane of a and b, and 0.51 along c.", "The heat capacity is 1.97 MJ/(m³ K). In displacements as large as classical thermal motion's, the cubic forces are 36% of the harmonic ones. The strongest bonds set that figure, which says little of a loosely held atom. Over all the modes, most of which carry little heat, the phonons' widths are on average 11.4% of their frequencies. Four-phonon collisions make 25% of the scattering of those that carry the heat.", "Half of the heat is carried by phonons below 44 cm⁻¹, and nine tenths below 146, in a spectrum that reaches 325. Half is carried by free paths of over 6.9 nm, in modes that hold 1.2% of the heat capacity. Half is carried by phonons that are faster than 2.1 km/s, and half by those that live longer than 3.3 ps. These medians follow whichever modes still carry the heat, so more scattering can raise them. Those figures are of the mean over directions. In the worst one, half of the heat is carried by modes that hold 0.14% of the heat capacity, and the carriers' velocities have a median component that way of 1.5 km/s, and their lifetimes a median of 6.6 ps. In the best, those are 1.1%, 1.6 km/s and 2.6 ps.", "By frequency, in steps of 25 cm⁻¹ from zero, the shares of the heat are 16, 38, 18, 9, 4, 5, 3, 1 and 1%, with 4% above 225. By branch, counted from the lowest at each wavevector, the first 6 carry 15, 23, 23, 5, 4 and 2%, and the other 18 together 27%.", "These are the 8 modes with the largest shares of the heat on this mesh of 1,125 wavevectors, each with its number of equivalent wavevectors, its frequency, speed and lifetime, and their joint share: branch 3 at q = (1/15, 0, 0), ×4, 27 cm⁻¹, 4.8 km/s, 19 ps, 7.8%; branch 2 at q = (1/15, 0, 1/5), ×8, 22 cm⁻¹, 2.4 km/s, 22 ps, 4.4%; branch 3 at q = (1/15, 0, 1/5), ×8, 33 cm⁻¹, 3.8 km/s, 6.6 ps, 3.4%; branch 2 at q = (1/15, 0, 0), ×4, 13 cm⁻¹, 2.3 km/s, 28 ps, 2.7%; branch 3 at q = (1/15, 1/15, 0), ×4, 35 cm⁻¹, 4.2 km/s, 8.8 ps, 2.6%; branch 3 at q = (1/15, 1/15, 1/5), ×8, 40 cm⁻¹, 3.7 km/s, 5.3 ps, 2.3%; branch 3 at q = (0, 0, 1/5), ×2, 25 cm⁻¹, 3.6 km/s, 14 ps, 2.1%; branch 2 at q = (1/15, 1/15, 0), ×4, 23 cm⁻¹, 2.8 km/s, 14 ps, 1.8%. The modes nearest Γ also stand for the longer waves that the mesh misses, so their shares, and those of the lowest frequencies, depend on the mesh. The four-phonon rates are sampled at random, so the lifetime and share of a mode that is scattered mostly that way can be far off.", "It would be 34% higher without four-phonon scattering, the same with one isotope of each element, and 1% lower by relaxation times, which treat every collision as resisting the flow. Tunnelling between modes gives 21% of it, or 0.22 W/(m K), which is left out of the shares of the heat above. Our own correction for the longest sound waves, which phono3py's mesh samples poorly, gives 9% of the conductivity. In grains of 100 nm, whose walls scatter every phonon, it is 0.92 W/(m K), or 88% as much. That includes 0.22 W/(m K) of tunnelling, which was calculated again with the walls' scattering added to the modes' widths. Of the heat in those grains, tunnelling aside, half is carried below 53 cm⁻¹ and nine tenths below 156, and the lowest three branches carry 55%. With tunnelling, the conductivity within such a grain is 1.15 W/(m K) along a, 1.15 along b and 0.44 along c. Tunnelling isn't calculated again for the mean values without four-phonon scattering and with one isotope of each element, but is held at 0.22 W/(m K).", "By the fitted force constants, the lowest optical mode at Γ is 56 cm⁻¹, moving the atoms mostly perpendicular to c, with 76% of its kinetic energy on Rb and 20% on Zn; and the lowest mode of the waves that double the cell, at Z, is 24 cm⁻¹, moving the atoms mostly perpendicular to c, with 76% of its kinetic energy on Zn and 24% on P (13% on P2 and 11% on P1). Under 40 cm⁻¹ the fit can be off by tens of cm⁻¹, and can hide a weak instability. A mode can be low because its atoms are heavy, so these shares needn't show which atom is held most loosely.", "At 600 K its phonons are strongly damped. Heat then also shifts their frequencies, which is left out, and can change the value by a third or more.", "A separate calculation of its harmonic spectrum, by frozen waves, found no imaginary mode at its own wavevectors.", "The remaining notes are on the crystal's structure and ground state.", "Learned potentials relaxed some other structures of this formula and put them higher, and DFT didn't calculate them, so one may still be lower.", "In r²SCAN, a gap as narrow as this crystal's is often half the real one, or less."]}, "run_times": {"this_property": ["Drawing of randomly displaced supercells: 1 s on 4 vCPUs (AMD EPYC).", "r²SCAN single point, 94 runs: from 9 s (24 atoms, 36 k-points) to 32 s (40 atoms, 4×4×4 k-mesh) on 16 vCPUs (AMD EPYC), summing to 26 min.", "r²SCAN DFPT permittivity and Born charges with their ground state (8 atoms, 256 k-points, further k-points of its own for the field's response): 38 s on 16 vCPUs (AMD EPYC).", "phono3py and FourPhonon, phonon Boltzmann transport with three-phonon scattering and randomly sampled four-phonon processes, after a fit of force constants to given forces (8 atoms, 1,125 three-phonon q-points): 2.3 min on 16 vCPUs (AMD EPYC).", "Together these used 7.7 vCPU-hours."]}}